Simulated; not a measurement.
{"formula": "Tl2PbAt4", "space_group": "Cmmm", "property": "electric field gradients and quadrupole couplings", "method": {"name": "r²SCAN+rVV10", "program": "dft", "known_error": "In our tests on 74 crystals, 83 quadrupole couplings of various elements lay typically 10% from the measured ones, and within 25% four times in five, though small ones can be far off."}, "notes": ["The gradients are for atoms at rest. Vzz is the tensor's principal value of largest size. A site's number counts its element's sites in the structure's order.", "Spin–orbit coupling is left out, which can move the gradients at and beside Tl, Pb and At. In our tests it moved some heavy elements' by next to nothing, and Bi's in Bi₂Se₃ by over half.", "The remaining notes are on the crystal's structure and ground state.", "Nearly all the compounds of At from which the hull is built are copies of like elements' compounds, so a missing competing phase is likelier than usual.", "Spin–orbit coupling, left out unless a result names it, is strong in At. In our r²SCAN tests it raised four astatides' formation energies by 0.2 eV per At atom, lowered KAtF₄'s by as much, and narrowed the astatides' gaps by up to 0.9 eV.", "The ground state's two gaps alone don't show whether spin–orbit coupling has inverted the bands.", "Without spin–orbit coupling, the gap in r²SCAN+rVV10 of a compound of Pb, Bi or Po can be far wider than the real one, as it is in PbTe and Bi₂Te₃.", "With spin–orbit coupling a gap in r²SCAN+rVV10 is usually too narrow, unless the bands are inverted, so it needn't be nearer the real one than the gap without."], "values": {"sites": {"Tl": {"Vzz_1e21_V_per_m2": -2.92, "asymmetry": 0.4}, "Pb": {"Vzz_1e21_V_per_m2": 0.5, "asymmetry": 0.47}, "At1": {"Vzz_1e21_V_per_m2": -14.7, "asymmetry": 0.09, "Vzz_axis": "along b (towards a neighbouring Tl)"}, "At2": {"Vzz_1e21_V_per_m2": 14.2, "asymmetry": 0.7, "Vzz_axis": "along b (towards a neighbouring Pb)"}}}, "structure": {"cell": {"a": 10.101, "b": 13.897, "c": 4.771}, "sites": [["Tl", "4e", 0.25, 0.25, 0], ["Pb", "2c", 0.5, 0, 0.5], ["At", "4g", 0.2669, 0, 0], ["At", "4j", 0, 0.259, 0.5]], "relaxed_in": "r²SCAN+rVV10", "starting_structure": "a guess, made by putting other elements into another crystal's structure, with its cell estimated from like compounds, by learned potentials and a fit to DFT's volumes"}, "ground_state": {"method": "r²SCAN+rVV10", "program": "dft", "energy_above_hull_meV_per_atom": 45, "magnetic_order": "none"}, "notes_on_the_results": {"notes": ["By Löwdin's projections, At1's p orbital along the axis of Vzz holds 1.72 electrons, and the two across it 1.73 each on average; At2's p orbital along the axis of Vzz holds 1.72 electrons, and the two across it 1.71 each on average. These counts move charge from anions to cations, so they compare only between sites with like neighbours, and to about 0.03 electron. In our tests an imbalance of under 0.2 electron followed the gradient poorly.", "We haven't compared a gradient at Tl, Pb, At1 and At2 with measurement, so the known error doesn't cover it."]}, "run_times": {"this_property": ["r²SCAN+rVV10 single point with electric field gradients (7 atoms, 120 k-points): 23 s on 4 vCPUs (Intel Xeon).", "r²SCAN+rVV10 single point (7 atoms, 120 k-points): 37 s on 4 vCPUs (Intel Xeon).", "Together these used 4.0 vCPU-minutes."]}}